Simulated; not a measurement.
{"formula": "Na4LiAt5", "space_group": "R-3m", "property": "effective masses", "method": {"name": "r²SCAN+rVV10 without spin–orbit coupling or phonons, as the bare bands' conductivity masses, averaged over each edge's carriers at 300 K", "program": "The DFT code and BoltzTraP2 26.3.1", "known_error": "Without spin–orbit coupling, masses in compounds of Tl, Pb, Bi, Po or At can be far off, and in our tests on two lead chalcogenides were about four times the measured ones or more."}, "notes": ["A carrier's mass is the harmonic mean over directions.", "The distance to the next band is the least at one k-point, among the states within 0.1 eV of the edge.", "Spin–orbit coupling on its heavy atoms can change the masses markedly.", "Spin–orbit coupling splits a degenerate valence top, and can make the holes' density-of-states mass lighter.", "The remaining notes are on the crystal's structure and ground state.", "Nearly all the compounds of At from which the hull is built are copies of like elements' compounds, so a missing competing phase is likelier than usual.", "Spin–orbit coupling, left out unless a result names it, is strong in At. In our r²SCAN tests it raised four astatides' formation energies by 0.2 eV per At atom, lowered KAtF₄'s by as much, and narrowed the astatides' gaps by up to 0.9 eV.", "The gap in r²SCAN+rVV10 is typically 20 to 30% too narrow, by our tests.", "With spin–orbit coupling a gap in r²SCAN+rVV10 is usually too narrow, so it needn't be nearer the real one than the gap without."], "structure": {"cell": {"a": 4.591, "c": 56.613}, "sites": [["Na", "6c", 0, 0, 0.2007], ["Na", "6c", 0, 0, 0.3979], ["Li", "3a", 0, 0, 0], ["At", "3b", 0, 0, 0.5], ["At", "6c", 0, 0, 0.0986], ["At", "6c", 0, 0, 0.3032]], "relaxed_in": "r²SCAN+rVV10", "starting_structure": "a guess, made by putting other elements into another crystal's structure, with its cell estimated from like compounds, by learned potentials and a fit to DFT's volumes"}, "values": {"electron_mass_mₑ": 0.21, "electron_density_of_states_mass_mₑ": 0.21, "effective_density_of_conduction_states_at_300_K_per_cm3": 2.4e+18, "conduction_bottom_at": "Γ", "distance_to_the_next_conduction_band_eV": 0.82, "hole_mass_mₑ": 1.8, "hole_masses_by_direction_mₑ": {"in the ab plane": 1.7, "along c": 2.0}, "hole_density_of_states_mass_mₑ": 5.0, "effective_density_of_valence_states_at_300_K_per_cm3": 2.8e+20, "valence_top_at": "Γ", "distance_to_the_next_valence_band_eV": 0.0}, "ground_state": {"method": "r²SCAN+rVV10", "program": "dft", "energy_above_hull_meV_per_atom": 4, "magnetic_order": "none"}, "notes_on_the_results": {"notes": ["Two bands meet at the valence top, to within 5 meV."]}, "run_times": {"this_property": ["r²SCAN+rVV10 single point with band energies, 2 runs (10 atoms, 25 k-points): 22 s (bands at 1 k-point) and 37 s (bands at 24 k-points) on 4 vCPUs (Intel Xeon).", "r²SCAN+rVV10 single point with band energies, 5 runs (10 atoms, 25 k-points): from 11 s (bands at 117 k-points) to 59 s (bands at 320 k-points) on 16 vCPUs, summing to 3.4 min.", "BoltzTraP2, band interpolation and Boltzmann transport (10 atoms, 13 bands, 593 irreducible k-points): 20 s on 4 vCPUs (AMD EPYC).", "Together these used 60 vCPU-minutes."]}}